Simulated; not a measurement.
{"formula": "C24H20BrNO3", "space_group": "P1", "property": "orbital make-up of the electronic states", "method": {"name": "r²SCAN+rVV10, with Löwdin's projections of the states", "program": "our DFT code", "known_error": "In our tests on 61 crystals, our DFT code and VASP agreed within 0.05 eV on a centre and 1 point on a share nine times in ten, but another choice of orbitals often changes a share by 10 to 60% of itself, and typically moves a centre by 0.1 eV, or by 0.3 for an early metal's d and 0.7 for a metal's p."}, "notes": ["Our DFT code projects the states on free atoms' orbitals, made orthogonal by Löwdin's method, and our own script averages over energy, so counts and shares are approximate.", "A shell's centre is the mean energy of the middle 80% of its filled states, over all its element's atoms, and its marks are the means around their 10% and 90% points. Its count includes its share of the bonds, so a formally empty shell has one too.", "Energies are from the valence-band top, and states are counted down to −12 eV. A shell may have gaps between its marks, so its centre is a mean and needn't be a level. Weight in a distant band can pull a mark far out, and the centre too.", "The shares of the highest filled and the lowest empty state are means over any states that are degenerate with them. Those within 0.3 eV can differ, since a flatter band nearby can outweigh that state.", "The rest of the states lies in shells that aren't named, such as most elements' outer s, or in no orbital, as between the atoms.", "These states are calculated without spin–orbit coupling, which would split Br 4p.", "The remaining notes are on the crystal's structure and ground state.", "In a crystal of molecules, the gap in r²SCAN+rVV10 was typically 35 to 45% narrower than by G₀W₀ in our tests."], "caution": "Some of these results are doubtful; see the notes after them.", "structure": {"cell": {"a": 7.134, "b": 8.184, "c": 9.341, "alpha": 72.45, "beta": 79.48, "gamma": 71.26}, "sites": [["C", "1a", 0, 0, 0], ["C", "1a", 0.0046, 0.2558, 0.3707], ["C", "1a", 0.0647, 0.4957, 0.6695], ["C", "1a", 0.1068, 0.8536, 0.2514], ["C", "1a", 0.1002, 0.5241, 0.9164], ["C", "1a", 0.1347, 0.9585, 0.1045], ["C", "1a", 0.1572, 0.7719, 0.5241], ["C", "1a", 0.1961, 0.472, 0.7863], ["C", "1a", 0.2091, 0.5087, 0.0309], ["C", "1a", 0.2544, 0.8061, 0.3635], ["C", "1a", 0.3883, 0.0295, 0.6749], ["C", "1a", 0.4014, 0.3977, 0.7732], ["C", "1a", 0.414, 0.4364, 0.0146], ["C", "1a", 0.4646, 0.8489, 0.7445], ["C", "1a", 0.471, 0.1019, 0.5327], ["C", "1a", 0.5117, 0.377, 0.8892], ["C", "1a", 0.6206, 0.7419, 0.6714], ["C", "1a", 0.6275, -0.0054, 0.4596], ["C", "1a", 0.7031, 0.8128, 0.5274], ["C", "1a", 0.805, 0.8309, 0.1857], ["C", "1a", 0.8358, 0.9331, 0.0402], ["C", "1a", 0.8463, 0.5244, 0.4391], ["C", "1a", 0.8841, 0.6935, 0.454], ["C", "1a", 0.9378, 0.793, 0.2924], ["H", "1a", 0.0203, 0.0863, 0.8883], ["H", "1a", 0.0517, 0.8947, 0.5462], ["H", "1a", 0.1574, 0.1728, 0.3637], ["H", "1a", 0.1366, 0.5545, 0.1297], ["H", "1a", 0.2634, 1.01, 0.0733], ["H", "1a", 0.2684, 0.7223, 0.604], ["H", "1a", 0.2653, 0.1138, 0.7301], ["H", "1a", 0.3269, 0.9112, 0.3424], ["H", "1a", 0.3724, 0.6851, 0.3518], ["H", "1a", 0.4007, 0.7903, 0.8553], ["H", "1a", 0.4146, 0.2429, 0.4773], ["H", "1a", 0.4781, 0.3606, 0.6714], ["H", "1a", 0.672, 0.3226, 0.8782], ["H", "1a", 0.6775, 0.6016, 0.7254], ["H", "1a", 0.689, 0.0547, 0.3488], ["H", "1a", 0.6749, 0.7819, 0.2183], ["H", "1a", 0.7309, 0.9624, 0.9588], ["H", "1a", 0.9166, 0.1938, 0.4672], ["H", "1a", 0.9381, 0.2802, 0.2672], ["H", "1a", 0.9398, 0.5805, 0.9271], ["O", "1a", 0.0163, 0.4199, 0.389], ["O", "1a", 0.685, 0.5004, 0.451], ["O", "1a", 0.9641, 0.3911, 0.6912], ["N", "1a", 0.0506, 0.6392, 0.5482], ["Br", "1a", 0.5634, 0.4318, 0.1654]], "relaxed_in": "r²SCAN+rVV10", "starting_structure": "a measured one from the Crystallography Open Database"}, "values": {"filled_shells": {"C 2p": {"electrons_per_atom": 2.8, "centre_eV": -4.4, "lower_mark_eV": -9.0, "upper_mark_eV": -0.5}, "H 1s": {"electrons_per_atom": 0.7, "centre_eV": -5.17, "lower_mark_eV": -9.5, "upper_mark_eV": -2.4}, "O 2p": {"electrons_per_atom": 4.5, "centre_eV": -3.35, "lower_mark_eV": -7.1, "upper_mark_eV": -0.5}, "N 2p": {"electrons_per_atom": 3.5, "centre_eV": -4.98, "lower_mark_eV": -10.8, "upper_mark_eV": -0.2}, "Br 4p": {"electrons_per_atom": 5.0, "centre_eV": -1.94, "lower_mark_eV": -5.1, "upper_mark_eV": -0.4}}, "shares_within_0.3_eV_of_the_valence_band_top_percent": {"C 2p": 65, "O 2p": 16, "N 2p": 9, "Br 4p": 7, "H 1s": 2, "the rest": 1}, "shares_within_0.3_eV_of_the_conduction_band_bottom_percent": {"C 2p": 85, "O 2p": 2, "H 1s": 1, "N 2p": 1, "Br 4p": 1, "the rest": 9}, "shares_of_the_highest_filled_state_percent": {"C 2p": 57, "O 2p": 21, "Br 4p": 20, "the rest": 1}, "shares_of_the_lowest_empty_state_percent": {"C 2p": 84, "O 2p": 2, "H 1s": 2, "N 2p": 1, "the rest": 11}}, "ground_state": {"method": "r²SCAN+rVV10", "program": "our DFT code", "energy_above_hull_meV_per_atom": 223, "magnetic_order": "none"}, "notes_on_the_results": {"notes": ["What a shell has below the lowest energy that is counted, as in the 2s bands of N, O and F, is left out, so its count can be short. That limit may run through a band here, so the marks and centres of N 2p may depend on it."]}, "run_times": {"this_property": ["Our DFT code, r²SCAN+rVV10 single point with density of states (49 atoms, 48 k-points, 504-point k-mesh for the density of states): 5.1 min on 16 vCPUs (AMD EPYC)."]}}